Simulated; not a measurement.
{"formula": "SrLaY2Co", "space_group": "P4/mmm", "property": "altermagnetism and spin splitting", "method": {"name": "r²SCAN", "program": "dft", "known_error": "Its classing of a given order agreed with a second analysis for all 137 antiferromagnets in our tests, so it is as sure as the calculated order and structure."}, "notes": ["In the calculated order, spins are opposed in all of the Co–Co pairs at 5.40 Å and in none at 5.56 Å. The real crystal's pattern can be another.", "The remaining notes are on the crystal's structure and ground state.", "r²SCAN puts the magnetic metals Cr, Fe and Co too low in energy beside many of their compounds, so one that has been made can seem unstable, most of all where that element is among its competing phases."], "caution": "The crystal's structure or ground state is in some doubt; see the notes after the results.", "values": {"is_altermagnet": false, "largest_spin_moment_within_a_sphere_μB": 0.84}, "structure": {"cell": {"a": 5.56, "c": 5.403}, "sites": [["Sr", "1a", 0, 0, 0], ["La", "1c", 0.5, 0.5, 0], ["Y", "2e", 0, 0.5, 0.5], ["Co", "1d", 0.5, 0.5, 0.5]], "relaxed_in": "r²SCAN", "starting_structure": "a calculated one from the Alexandria database"}, "ground_state": {"method": "r²SCAN", "program": "dft", "energy_above_hull_meV_per_atom": 91, "magnetic_order": "antiferromagnetic"}, "notes_on_the_results": {"notes": ["It isn't an altermagnet, since a translation takes one spin's atoms to the other's, which makes the two spins' bands the same at every k-point. None of the orders that were searched is one.", "The remaining notes are on the crystal's structure and ground state.", "Only some starts reach its moments, and DFT often gives such a metal moments that the real one lacks, so this one's may not be real."]}}